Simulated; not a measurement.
{"formula": "Co2Ir", "space_group": "Immm", "property": "orbital make-up of the electronic states", "method": {"name": "r²SCAN, with Löwdin's projections of the states", "program": "our DFT code", "known_error": "In our tests on 61 crystals, our DFT code and VASP agreed within 0.05 eV on a centre and 1 point on a share nine times in ten, but another choice of orbitals often changes a share by 10 to 60% of itself, and typically moves a centre by 0.1 eV, or by 0.3 for an early metal's d and 0.7 for a metal's p."}, "notes": ["Our DFT code projects the states on free atoms' orbitals, made orthogonal by Löwdin's method, and our own script averages over energy, so counts and shares are approximate.", "A shell's centre is the mean energy of the middle 80% of its filled states, over all its element's atoms, and its marks are the means around their 10% and 90% points. Its count includes its share of the bonds, so a formally empty shell has one too.", "Energies are from the Fermi level, and states are counted down to −12 eV. A shell may have gaps between its marks, so its centre is a mean and needn't be a level. Weight in a distant band can pull a mark far out, and the centre too.", "Densities of states are of both spins, and are converged to about 5%, except beside narrow peaks and in dips. Those at the Fermi level are averaged over about 0.1 eV, so beside a steep edge they take in its tail.", "The rest of the states lies in shells that aren't named, such as most elements' outer s, or in no orbital, as between the atoms. Most metals' empty p shells aren't projected on, so their neighbours' counts and shares take in part of that weight.", "These states are calculated without spin–orbit coupling, which would split Ir 5d.", "The remaining notes are on the crystal's structure and ground state.", "r²SCAN puts the magnetic metals Cr, Fe and Co too low in energy beside many of their compounds, so one that has been made can seem unstable, most of all where that element is among its competing phases.", "The magnetic orders were compared without spin–orbit coupling, which is strong on Ir, and can change which is lowest.", "r²SCAN can give a metal moments that are too large, or that the real one lacks, and can choose the wrong order."], "caution": "The crystal's structure or ground state is in some doubt; see the notes after the results.", "values": {"filled_shells": {"Co 3d": {"electrons_per_atom": 7.7, "centre_eV": -2.98, "lower_mark_eV": -5.3, "upper_mark_eV": -0.9}, "Ir 5d": {"electrons_per_atom": 8.1, "centre_eV": -3.53, "lower_mark_eV": -6.0, "upper_mark_eV": -0.8}}, "states_at_the_fermi_level_per_eV_per_atom": 0.79, "mean_states_per_eV_per_atom_in_ranges_from_the_fermi_level": {"−1.5 to 0 eV": 1.22, "−0.3 to 0 eV": 0.73, "0 to 0.3 eV": 0.93, "0 to 1.5 eV": 1.11}, "shares_at_the_fermi_level_percent": {"Co 3d": 67, "Ir 5d": 23, "the rest": 10}, "states_at_the_fermi_level_per_eV_per_atom_of_its_element": {"Co 3d": 0.79, "Ir 5d": 0.55}}, "structure": {"cell": {"a": 2.65, "b": 3.601, "c": 7.781}, "sites": [["Co", "4i", 0, 0, 0.3313], ["Ir", "2a", 0, 0, 0]], "relaxed_in": "r²SCAN", "starting_structure": "a calculated one from the Alexandria database"}, "ground_state": {"method": "r²SCAN", "program": "our DFT code", "energy_above_hull_meV_per_atom": 54, "magnetic_order": "ferromagnetic"}, "notes_on_the_results": {"notes": ["Within 1.5 eV of the Fermi level the density of states, per eV and atom and averaged over about 0.1 eV, is highest (1.87) at −1.30 eV. Within 1.5 eV of the Fermi level it is lowest (0.72) at −0.15 eV.", "The remaining notes are on the crystal's structure and ground state.", "Another structure of this formula, one from Alexandria in space group Cm, lies 33 meV per atom below the crystal."]}, "run_times": {"this_property": ["Our DFT code, r²SCAN single point with density of states (3 atoms, 14×14×14 k-mesh, 26×26×26 k-mesh for the density of states, spin-polarised): 61 s on 16 vCPUs (Intel Xeon)."]}}